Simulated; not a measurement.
{"formula": "Sr2Au6SiAs", "space_group": "Pmmn", "property": "Bader charges", "method": {"name": "r²SCAN, with Bader's analysis of the density", "program": "our DFT code", "known_error": "In our tests on over 100 crystals, our DFT code's and VASP's mean charges of an element differed by 0.01 e in the median, and by about 0.3 e at most, in perchlorates, where our DFT code's match a calculation with all the electrons."}, "notes": ["Sites are numbered by element in the order of the structure's list, and are given only where an element's atoms differ by 0.05 e or more.", "A Bader charge is not an oxidation state: in a salt it's usually smaller, and in an alloy it also counts how the atoms share the space.", "Our own script averages the atoms' charges, and gives any maximum of the density on a bond between two like atoms of a non-metal or metalloid to those atoms.", "Electrons between the atoms, as in an electride, count as an atom's unless the density has a maximum there.", "The values leave out spin–orbit coupling."], "structure": {"origin_choice": 2, "cell": {"a": 7.034, "b": 8.782, "c": 7.389}, "sites": [["Sr", "4e", 0.25, 0.0126, 0.2468], ["Au", "4e", 0.25, 0.5057, 0.7344], ["Au", "4f", 0.0553, 0.25, 0.9076], ["Au", "4f", 0.5561, 0.25, 0.4638], ["Si", "2a", 0.25, 0.25, 0.5981], ["As", "2b", 0.25, 0.75, 0.9242]], "relaxed_in": "r²SCAN", "starting_structure": "a calculated one from the Alexandria database"}, "values": {"mean_charges_e": {"Sr": 1.5, "Au": -0.66, "Si": 1.07, "As": -0.11}, "charges_of_unlike_sites_e": {"Au1": -0.56, "Au2": -0.59, "Au3": -0.83}, "mean_basin_volumes_Å3": {"Sr": 19.5, "Au": 26.3, "Si": 11.6, "As": 19.8}}, "ground_state": {"method": "r²SCAN", "program": "our DFT code", "energy_above_hull_meV_per_atom": 77, "magnetic_order": "none"}, "run_times": {"this_property": ["Our DFT code, r²SCAN single point with Bader charges (20 atoms, 200 k-points): 39 s on 16 vCPUs (Intel Xeon)."]}}